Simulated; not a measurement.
{"formula": "Ca3In2Ge3", "space_group": "Cmcm", "property": "relaxed structure and formation energy", "method": {"name": "r²SCAN", "program": "dft", "known_error": "On alloys and other crystals with few anions or none in our tests, it missed measured formation enthalpies by 0.05 eV per atom and volumes by 1.5% on average. Its competing phases and elements may have used any of our builds. Put on one zero, their energies agreed within 0.13 meV per atom in nine of ten, but about one magnetic run in fifty ended in another state."}, "notes": ["The hull is built from a list of measured and predicted phases of these elements, in the same method. Most of those were relaxed by a learned potential and then loosely by DFT, which in a few left the potential's cell as it was.", "The states at the Fermi level are averaged over about 0.1 eV.", "A label such as Ca1 counts that element's sites, in the structure's order.", "The formation energy is relative to fcc Ca, tetragonal In and diamond Ge.", "Our list of phases has no other structure of this formula, so none was compared."], "structure": {"cell": {"a": 4.431, "b": 11.889, "c": 15.048}, "sites": [["Ca", "4c", 0, 0.1647, 0.25], ["Ca", "8f", 0, 0.4429, 0.1156], ["In", "8f", 0, 0.2571, 0.5952], ["Ge", "4c", 0, 0.8768, 0.25], ["Ge", "8f", 0, 0.1129, 0.0508]], "relaxed_in": "r²SCAN", "before_relaxation": {"source": "a guess, made by putting other elements into a known structure and scaling its cell", "space_group": "Cmcm", "cell": {"a": 4.529, "b": 11.697, "c": 15.182}, "sites": [["Ca", "4c", 0, 0.1549, 0.25], ["Ca", "8f", 0, 0.4309, 0.1081], ["In", "8f", 0, 0.264, 0.5971], ["Ge", "4c", 0, 0.8629, 0.25], ["Ge", "8f", 0, 0.126, 0.0459]]}}, "values": {"formation_energy_eV_per_atom": -0.53, "energy_above_hull_meV_per_atom": 92, "cohesive_energy_eV_per_atom": 3.37, "band_gap_eV": 0.0, "states_at_fermi_level_per_eV_per_atom": 0.27, "unenhanced_sommerfeld_coefficient_mJ_per_K2_per_mol_of_atoms": 0.63, "density_g_per_cm3": 4.76, "volume_Å3_per_atom": 24.77, "magnetic_order": "none", "dimensions_of_bonding": 3, "is_polar": false, "nearest_neighbours_Å": {"In–Ge": 2.78, "Ca–Ge": 3.06}, "neighbours": {"Ca1": "5 Ge (2 at 3.06, 2 at 3.36 and 1 at 3.42 Å) and 4 In at 3.35 Å", "Ca2": "6 Ge (2 at 3.10, 2 at 3.15 and 2 at 3.41 Å), 3 In (2 at 3.27 and 1 at 3.58 Å) and 1 Ca at 3.73 Å [1 more Ge at 4.04 Å]", "In": "4 Ge (2 at 2.78, 1 at 2.79 and 1 at 2.82 Å) and 5 Ca (2 at 3.27, 2 at 3.35 and 1 at 3.58 Å)", "Ge1": "2 In at 2.82 Å and 7 Ca (4 at 3.10, 2 at 3.36 and 1 at 3.42 Å)", "Ge2": "3 In (2 at 2.78 and 1 at 2.79 Å), 5 Ca (1 at 3.06, 2 at 3.15 and 2 at 3.41 Å) and 1 Ge at 3.09 Å [1 more Ca at 4.04 Å]"}, "shortest_distances_of_other_pairs_Å": {"In–In": 3.63}, "lowest_mixture_of_other_formulas": [{"formula": "CaGe2", "space_group": "R-3m", "share_of_atoms": 0.375, "formation_energy_eV_per_atom": -0.56, "structure_is_from": "the Materials Project"}, {"formula": "CaIn2", "space_group": "P6_3/mmc", "share_of_atoms": 0.375, "formation_energy_eV_per_atom": -0.594, "structure_is_from": "the Materials Project"}, {"formula": "CaGe", "space_group": "Cmcm", "share_of_atoms": 0.25, "formation_energy_eV_per_atom": -0.757, "structure_is_from": "the Materials Project"}], "energy_above_that_mixture_meV_per_atom": 92}, "notes_on_the_results": {"notes": ["DFT reaches this structure both by itself and after a learned potential has taken the relaxation's first steps. No distortion of lower symmetry was looked for, except any that an order of spins or orbitals brings, so the crystal may be unstable against one.", "No moments survive from a start with parallel spins. The first, coarse run had moments, which died in the relaxation.", "It has no gap, as the valence and conduction bands overlap, by at least 0.51 eV."]}, "run_times": {"relaxation_and_ground_state": ["The learned potential PET-MAD, first guess at the structure, which DFT may not use (16 atoms): 10 s on 4 vCPUs (Intel Xeon).", "r²SCAN single point, 3 runs (16 atoms): from 22 s (96 k-points, light settings) to 27 s (24 k-points, spin-polarised) on 4 vCPUs, summing to 75 s.", "r²SCAN single point, 2 runs (16 atoms): 13 s (288 k-points) and 13 s (96 k-points, spin-polarised, light settings) on 16 vCPUs (AMD EPYC).", "r²SCAN relaxation, 2 runs (16 atoms): 12 s (40 k-points, 6 steps) and 78 s (120 k-points, spin-polarised, 8 steps) on 16 vCPUs (AMD EPYC).", "r²SCAN single point with band energies, 4 runs (16 atoms, 180 k-points): from 12 s (bands at 17 k-points) to 60 s (bands at 130 k-points) on 16 vCPUs, summing to 1.9 min.", "Together these used 67 vCPU-minutes."]}}